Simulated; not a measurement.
{"subject": "Diffusion of one Cr adatom at an A step (with a square microfacet) of Hf(0001)", "series": ["Adatoms at an A step (with a square microfacet) of Hf(0001), in which the adatom changes", "Cr adatoms at an A step (with a square microfacet) of metals' close-packed faces, in which the substrate's metal changes"], "substrate": "The cell has Hf₁₀₈ and one adatom, in 9.48 × 22.45 Å at 90°, and is 25.9 Å high. It was cut from the hcp crystal (a = 3.160 Å in PBEsol, and r²SCAN+rVV10's c/a of 1.577), with close-packed rows along x, and its lowest 54 atoms are held. The slab is the vicinal (1 0 -1 8) face, whose straight steps have no kinks and lie only four or five rows apart. The clean slab was relaxed in each semilocal method, also from one random shake, which found nothing lower by over 0.02 eV. No other reconstruction was tried, whatever the real face does.", "method": {"PBEsol": "Plane-wave PAW in the DFT code, with a cutoff of 420 eV (the middle of a smooth one), 4 × 2 k-points shifted off Γ, Gaussian smearing of 0.15 eV extrapolated to zero, and a dipole correction. Spin is collinear, with a free moment. Each site and saddle is converged to 0.03 eV/Å on DFT's own forces, and each saddle's DFT curvature along its path is negative or nearly zero, unless a doubt says otherwise. Forces had an SCF tolerance of 1e-6 eV an atom, which is looser than the default. Each energy had the default, and the program's search for lower electronic states. In a magnetic slab that search keeps the order of the slab's moments.", "r²SCAN+rVV10": "Converged in the same way at its own lattice constant (+0.8%), with a cutoff of 510 eV. PBEsol's points didn't give its barriers, so it had a search of its own, from those paths.", "RPBE": "Converged in the same way at its own lattice constant (+2.3%), with a cutoff of 420 eV. PBEsol's points didn't give its barriers, so it had a search of its own, from those paths.", "search": "The learned potential PET-OMat-S v1.0.0, corrected to this case's 110 PBEsol points, proposed the structures. From 21 unlike places it found 6 sites and traced 4 paths between sites, and 1 exchange with one surface atom, of which DFT followed the lowest if it came within about 0.6 eV of the hops. Every energy here is DFT's, but which sites a saddle joins, and the stability of each point in other directions, rest on that corrected potential.", "left_out": "The energies have no zero-point or thermal part, and no spin–orbit coupling. The cell is neutral, and the surface has no defects but those named."}, "known_errors": ["Against 5 measured barriers along steps, r²SCAN+rVV10's median error is 35% (0.27 eV), and against 10 measured Ehrlich–Schwoebel barriers it is 0.15 eV (120% of their mean size), with 0.68 eV the worst. PBEsol's are 39% and 136%, and RPBE's 30% and 98%. Always guessing the median measured value would err by 18% and 0.05 eV (44%), so both miss our marks. It was noticed afterwards that one measured descent probably counts from a trap at the step's brink. Counted so, r²SCAN+rVV10's median error falls to 0.10 eV (85%), which still misses. Real steps have kinks, at which descent can be easier. On flat faces, mostly of metals, r²SCAN+rVV10's barriers have a median error of 26% against 87 measurements, which misses our mark of 20%.", "Against 26 measured adsorption energies of metal atoms, nearly all on metals, r²SCAN+rVV10's median error is 26% (0.53 eV; always guessing the measured median gives 15%), and it binds too strongly in 21. That misses our mark of 10%.", "A harder search from other starts, begun on another potential, was made for 7 random cases of this sort (1 slower one had not ended, and may do worse). It changed none of 27 barriers by over 0.03 eV, and 1 more had a value in only one of the searches. Rearranged structures are only met by chance, and it met one over 0.1 eV below the usual search's lowest in none of those cases.", "In 4 random cases at steps, one more layer with a finer k-mesh and more vacuum changed barriers by a mean of 0.02 eV (4% of their mean size) and at most 0.05 eV, and adsorption energies by a mean of 0.01 eV (1% or less of their mean size) and at most 0.01 eV. It changed one case's Ehrlich–Schwoebel barriers by more, from +0.09 to -0.06 eV by a hop, and from -0.07 to -0.16 by exchange. Wider terraces weren't tried. "], "meanings": "An adsorption energy is from the clean slab and the free atom, and is negative where the atom binds. The terrace's hop runs along the step, between the first and second rows behind the edge's own. A barrier for descending counts from the lowest site at the brink, or from the terrace's if the brink has none. An Ehrlich–Schwoebel barrier is the descent's saddle less that of the terrace's hop. In an exchange the adatom takes the place of an atom of the edge, and pushes it out to the step's foot. Exchange on the terrace and along the foot isn't covered, though on some (100) faces it is the terrace's easier move.", "doubts": ["Some of these results are doubtful; see the notes after them."], "energies_eV": {"barrier for hopping on the terrace": {"PBEsol": 0.074, "r²SCAN+rVV10": 0.046, "RPBE": 0.067}, "barrier for hopping along the step's foot": {"PBEsol": 0.397, "r²SCAN+rVV10": 0.302, "RPBE": 0.303}, "barrier for descending by a hop": {"PBEsol": 1.113, "r²SCAN+rVV10": 1.09}, "Ehrlich–Schwoebel barrier, by a hop": {"PBEsol": 1.062, "r²SCAN+rVV10": 1.051}, "barrier for descending by exchange": {"PBEsol": 0.749, "r²SCAN+rVV10": 1.088, "RPBE": 1.06}, "Ehrlich–Schwoebel barrier, by exchange": {"PBEsol": 0.698, "r²SCAN+rVV10": 1.049, "RPBE": 1.025}, "energy at the step's foot, from the terrace": {"PBEsol": -0.618, "r²SCAN+rVV10": -0.54, "RPBE": -0.449}, "adsorption energy at the step's foot": {"PBEsol": -3.713, "r²SCAN+rVV10": -3.483, "RPBE": -3.024}}, "not_found": ["RPBE has no barrier for descending by a hop, as it didn't converge on a saddle at the top of the path."], "agreement_between_methods": ["The barrier for hopping along the step's foot spans 0.095 eV among these 3 methods, or 28% of their mean size.", "The adsorption energy at the step's foot spans 0.689 eV among these 3 methods, or 20% of their mean size.", "Of descent by a hop and descent by exchange, descent by exchange is lower in PBEsol, while the two lie within 0.02 eV in r²SCAN+rVV10.", "They agree on the sign of each energy that more than one of them gives."], "rates_per_second": {"about": "At 25, 100, 250 and 400 °C, for crossing one copy of that saddle from the site that its barrier counts from, by transition-state theory with no tunnelling or recrossing. Every method takes PBEsol's prefactors, which treat the adatom alone, on a held slab, as a quantum harmonic oscillator. The prefactors haven't been checked against measurements, and an error of 0.1 eV in a barrier changes a rate 49-fold at 25 °C and 5.6-fold at 400 °C.", "hopping on the terrace": {"prefactor": "1.8e12, 1.8e12, 1.8e12, 1.8e12 (from vibrations of 2.2, 2.5 and 4.6 THz at the site, and 3.0 and 4.7 THz across the saddle)", "note": "The barrier is under 3 kT from 25 °C in PBEsol, r²SCAN+rVV10 and RPBE. The motion is then no longer by separate hops, and the rate is only a scale.", "PBEsol": "9.9e10, 1.8e11, 3.4e11, 4.9e11", "r²SCAN+rVV10": "3.0e11, 4.2e11, 6.4e11, 8.0e11", "RPBE": "1.3e11, 2.2e11, 4.0e11, 5.6e11", "fastest_over_slowest": "3, 2.4, 1.9, 1.6"}, "hopping along the step's foot": {"prefactor": "3.9e12, 3.8e12, 3.8e12, 3.8e12 (from vibrations of 2.9, 3.6 and 4.3 THz at the site, and 2.6 and 4.6 THz across the saddle)", "PBEsol": "7.5e5, 1.7e7, 5.7e8, 4.1e9", "r²SCAN+rVV10": "3.0e7, 3.2e8, 4.7e9, 2.1e10", "RPBE": "2.9e7, 3.1e8, 4.6e9, 2.1e10", "fastest_over_slowest": "40, 19, 8.2, 5.1"}, "descending by a hop": {"prefactor": "2.9e12, 2.8e12, 2.8e12, 2.8e12 (from vibrations of 2.4, 2.6 and 4.5 THz at the site, and 2.6 and 4.0 THz across the saddle)", "PBEsol": "4.4e-7, 2.6e-3, 5.4e1, 1.3e4", "r²SCAN+rVV10": "1.1e-6, 5.4e-3, 8.9e1, 2.0e4", "fastest_over_slowest": "2.4, 2, 1.7, 1.5"}, "descending by exchange": {"prefactor": "1.8e12, 1.8e12, 1.8e12, 1.8e12 (assumed to be that for hopping on the terrace, so these rates may be tenfold off or more)", "PBEsol": "3.9e-1, 1.4e2, 1.1e5, 4.4e6", "r²SCAN+rVV10": "7.2e-7, 3.6e-3, 5.8e1, 1.3e4", "RPBE": "2.1e-6, 8.5e-3, 1.1e2, 2.0e4", "fastest_over_slowest": "5.4e5, 3.8e4, 1.8e3, 3.5e2"}}, "sites_and_saddles_in_PBEsol": {"terrace site": {"nearest_neighbours_A": "1 Hf at 2.72, 1 Hf at 2.74, 1 Hf at 2.79", "distance_beyond_the_edge's_row_A": -4.47, "height_over_the_edge's_row_A": 2.1, "most_displaced_atom_of_the_slab": "Hf, by 0.07 Å", "adatom's_Hirshfeld_moment_muB": 3.83, "cell's_moment_muB": 3.14, "change_in_the_work_function_eV": -0.13, "atoms_around_the_adatom_A": "Cr 0.00 0.00 0.00; Hf 1.54 -0.40 -2.20; Hf -1.59 -0.40 -2.19; Hf -0.03 2.28 -1.59; Hf -0.03 -3.05 -2.64; Hf 3.09 2.29 -1.53; Hf -3.15 2.29 -1.53"}, "saddle on the terrace": {"energy_over_the_terrace_site_eV": 0.074, "nearest_neighbours_A": "1 Hf at 2.64, 1 Hf at 2.69", "distance_beyond_the_edge's_row_A": -3.91, "height_over_the_edge's_row_A": 2.09, "most_displaced_atom_of_the_slab": "Hf, by 0.14 Å", "adatom's_Hirshfeld_moment_muB": 3.9, "cell's_moment_muB": 3.18, "change_in_the_work_function_eV": -0.13, "adatom's_rough_share_of_the_motion_along_the_path": 0.97, "atoms_around_the_adatom_A": "Cr 0.00 0.00 0.00; Hf -0.67 -0.95 -2.38; Hf 0.94 1.80 -1.77; Hf -2.14 1.71 -1.62; Hf 2.43 -0.95 -2.17; Hf -0.64 4.27 -1.13"}, "site at the brink": {"energy_over_the_terrace_site_eV": 0.023, "nearest_neighbours_A": "1 Hf at 2.66, 1 Hf at 2.68, 1 Hf at 2.72", "distance_beyond_the_edge's_row_A": -1.71, "height_over_the_edge's_row_A": 2.03, "most_displaced_atom_of_the_slab": "Hf, by 0.09 Å", "adatom's_Hirshfeld_moment_muB": 3.65, "cell's_moment_muB": 3.21, "change_in_the_work_function_eV": -0.09, "atoms_around_the_adatom_A": "Cr 0.00 0.00 0.00; Hf -0.06 2.12 -1.60; Hf 1.52 -0.41 -2.18; Hf -1.63 -0.41 -2.14; Hf 3.07 2.05 -1.54; Hf -0.06 -3.09 -2.63; Hf -3.21 2.06 -1.54"}, "saddle of the descent by a hop": {"energy_over_the_terrace_site_eV": 1.136, "nearest_neighbours_A": "2 Hf at 2.81", "distance_beyond_the_edge's_row_A": 1.29, "height_over_the_edge's_row_A": 1.9, "most_displaced_atom_of_the_slab": "Hf, by 0.04 Å", "adatom's_Hirshfeld_moment_muB": 4.57, "cell's_moment_muB": 4.75, "change_in_the_work_function_eV": -0.1, "adatom's_rough_share_of_the_motion_along_the_path": 0.96, "atoms_around_the_adatom_A": "Cr 0.00 0.00 0.00; Hf -1.57 -0.84 -2.17; Hf 1.57 -0.83 -2.17; Hf 0.00 -3.34 -2.63; Hf -1.57 1.61 -4.00; Hf 1.58 1.61 -4.00"}, "saddle of the descent by exchange": {"energy_over_the_terrace_site_eV": 0.772, "nearest_neighbours_A": "1 Hf at 2.31, 1 Hf at 2.40, 1 Hf at 2.67, 1 Hf at 2.75", "distance_beyond_the_edge's_row_A": -0.96, "height_over_the_edge's_row_A": 1.28, "most_displaced_atom_of_the_slab": "Hf, by 0.67 Å", "adatom's_Hirshfeld_moment_muB": 0.84, "cell's_moment_muB": 0.63, "change_in_the_work_function_eV": -0.03, "adatom's_rough_share_of_the_motion_along_the_path": 0.61, "atoms_around_the_adatom_A": "Cr 0.00 0.00 0.00; Hf -0.93 1.88 -0.97; Hf 0.91 -1.53 -1.61; Hf 2.23 1.17 -0.87; Hf -2.08 -1.03 -1.47; Hf 0.65 0.94 -3.38"}, "site at the step's foot": {"energy_over_the_terrace_site_eV": -0.618, "nearest_neighbours_A": "2 Hf at 2.67, 2 Hf at 2.87, 1 Hf at 3.00", "distance_beyond_the_edge's_row_A": 2.48, "height_over_the_edge's_row_A": -0.3, "most_displaced_atom_of_the_slab": "Hf, by 0.09 Å", "adatom's_Hirshfeld_moment_muB": 3.33, "cell's_moment_muB": 2.84, "change_in_the_work_function_eV": 0.02, "atoms_around_the_adatom_A": "Cr 0.00 0.00 0.00; Hf -1.60 -0.03 -2.13; Hf 1.61 -0.03 -2.13; Hf -1.57 -2.40 -0.24; Hf 1.57 -2.39 -0.24; Hf 0.00 2.58 -1.53; Hf 0.00 -2.70 -2.71"}, "saddle along the step's foot": {"energy_over_the_terrace_site_eV": -0.221, "nearest_neighbours_A": "1 Hf at 2.58, 2 Hf at 2.90", "distance_beyond_the_edge's_row_A": 3.39, "height_over_the_edge's_row_A": -0.31, "most_displaced_atom_of_the_slab": "Hf, by 0.16 Å", "adatom's_Hirshfeld_moment_muB": 3.84, "cell's_moment_muB": 3.36, "change_in_the_work_function_eV": -0.04, "adatom's_rough_share_of_the_motion_along_the_path": 0.9, "atoms_around_the_adatom_A": "Cr 0.00 0.00 0.00; Hf 0.01 -0.93 -2.41; Hf -1.55 1.74 -1.73; Hf 1.56 1.74 -1.72; Hf 0.01 -3.22 -0.50; Hf -3.11 -0.94 -2.25; Hf 3.12 -0.94 -2.25"}}, "clean_surface": {"work_function_eV": {"PBEsol": 4.02, "r²SCAN+rVV10": 4.0, "RPBE": 3.8}, "largest_Hirshfeld_moment_of_an_atom_muB": {"PBEsol": 0.0, "r²SCAN+rVV10": 0.83, "RPBE": 0.3}}, "free_atom": {"moment_muB": {"PBEsol": 6.0, "r²SCAN+rVV10": 6.0, "RPBE": 6.0}}, "notes_on_the_results": {"doubts": ["The search in PBEsol and r²SCAN+rVV10 ended with a site or path that DFT hadn't converged and that might change a barrier.", "In r²SCAN+rVV10 the routes are those of an earlier round of the search. The last round's corrected potential lost one of them, or put its site or top at a point that DFT hadn't converged, within 0.1 eV.", "For the clean slab, the program warned in r²SCAN+rVV10 that a lower magnetic order may exist.", "For the site at the step's foot, the program warned in RPBE that a lower magnetic order may exist.", "For the saddle on the terrace, the program warned in RPBE that it couldn't confirm the electronic state as the lowest.", "The clean slab is magnetic in r²SCAN+rVV10 (up to 0.83 μB on an atom) and RPBE (up to 0.30 μB on an atom), but not in PBEsol. That magnetism may be an error of the functional, which its values then carry."]}, "run_times": ["r²SCAN+rVV10 relaxation of a bulk metal in the DFT code (2 atoms): 16 s on 8 vCPUs (AMD EPYC).", "r²SCAN+rVV10 relaxation of a clean slab (108 atoms): 585 s on one H100.", "PBEsol relaxation of a bulk metal in the DFT code (2 atoms): 10 s on 8 vCPUs (AMD EPYC).", "PBEsol relaxation of a clean slab, 2 runs (108 atoms): 28 to 57 s each on one H100.", "search for sites and paths on the learned potential PET-OMat-S v1.0.0 (109 atoms): 613 s on 8 vCPUs (AMD EPYC).", "PBEsol single points that steer the search in the DFT code, 10 runs (109 atoms): 25 to 63 s each on one H100.", "search for sites and paths on the learned potential PET-OMat-S v1.0.0, corrected to the DFT points so far, 30 runs (109 atoms): 242 to 2,361 s each on 8 vCPUs (AMD EPYC, Intel Xeon).", "PBEsol points that settle a minimum, and its search for lower states, in the DFT code, 6 runs (109 atoms): 105 to 223 s each on one H100.", "PBEsol points that settle a saddle, and its search for lower states, in the DFT code, 8 runs (109 atoms): 112 to 480 s each on one H100.", "PBEsol single point of a clean slab, with the search for lower states, in the DFT code (108 atoms): 55 s on one H100.", "PBEsol states of a free atom in the DFT code (1 atoms): 10 s on 8 vCPUs (AMD EPYC).", "PBEsol single points for the adatom's vibrations in the DFT code, 6 runs (109 atoms): 92 to 108 s each on one H100.", "r²SCAN+rVV10 single point of a clean slab, with the search for lower states, in the DFT code (108 atoms): 165 s on one H100.", "r²SCAN+rVV10 states of a free atom in the DFT code (1 atoms): 31 s on 8 vCPUs (AMD EPYC).", "r²SCAN+rVV10 points that settle a minimum, and its search for lower states, in the DFT code, 10 runs (109 atoms): 277 to 748 s each on one H100.", "r²SCAN+rVV10 points that settle a saddle, and its search for lower states, in the DFT code, 16 runs (109 atoms): 206 to 1,572 s each on one H100.", "r²SCAN+rVV10 single points that steer the search in the DFT code, 6 runs (109 atoms): 118 to 267 s each on one H100.", "RPBE relaxation of a bulk metal in the DFT code (2 atoms): 22 s on 8 vCPUs (AMD EPYC).", "RPBE relaxation of a clean slab, 2 runs (108 atoms): 113 to 248 s each on one H100.", "RPBE single point of a clean slab, with the search for lower states, in the DFT code (108 atoms): 318 s on one H100.", "RPBE states of a free atom in the DFT code (1 atoms): 10 s on 8 vCPUs (AMD EPYC).", "RPBE points that settle a minimum, and its search for lower states, in the DFT code, 9 runs (109 atoms): 216 to 497 s each on one H100.", "RPBE points that settle a saddle, and its search for lower states, in the DFT code, 19 runs (109 atoms): 167 to 1,079 s each on one H100.", "RPBE single points that steer the search in the DFT code, 10 runs (109 atoms): 99 to 230 s each on one H100.", "search for sites and paths on the learned potential PET-OMat-S v1.0.0, corrected to the DFT points so far (109 atoms): 1,152 s on 16 vCPUs (AMD EPYC)."]}